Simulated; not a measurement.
{"formula": "La2Co3Ru", "space_group": "Cm", "property": "orbital make-up of the electronic states", "method": {"name": "r²SCAN, with Löwdin's projections of the states", "program": "our DFT code", "known_error": "In our tests on 61 crystals, our DFT code and VASP agreed within 0.05 eV on a centre and 1 point on a share nine times in ten, but another choice of orbitals often changes a share by 10 to 60% of itself, and typically moves a centre by 0.1 eV, or by 0.3 for an early metal's d and 0.7 for a metal's p."}, "notes": ["Our DFT code projects the states on free atoms' orbitals, made orthogonal by Löwdin's method, and our own script averages over energy, so counts and shares are approximate.", "A shell's centre is the mean energy of the middle 80% of its filled states, over all its element's atoms, and its marks are the means around their 10% and 90% points. Its count includes its share of the bonds, so a formally empty shell has one too.", "Energies are from the Fermi level, and states are counted down to −12 eV, or −17 for La 5d. A shell may have gaps between its marks, so its centre is a mean and needn't be a level. Weight in a distant band can pull a mark far out, and the centre too.", "Densities of states are of both spins, and are converged to about 5%, except beside narrow peaks and in dips. Those at the Fermi level are averaged over about 0.1 eV, so beside a steep edge they take in its tail.", "The rest of the states lies in shells that aren't named, such as most elements' outer s, or in no orbital, as between the atoms. Most metals' empty p shells aren't projected on, so their neighbours' counts and shares take in part of that weight.", "The d shell of La is wide enough to take in part of the neighbours' states, so its weight in the filled states and at the Fermi level can be too high.", "The f shell of La is empty in the free atom, so its count is mixed in from other states, and its weight in the filled states and at the Fermi level depends much on the projection.", "The remaining notes are on the crystal's structure and ground state.", "The crystal's structure is within 0.1 Å of space group C2/m.", "r²SCAN puts the magnetic metals Cr, Fe and Co too low in energy beside many of their compounds, so one that has been made can seem unstable, most of all where that element is among its competing phases.", "r²SCAN can give a metal moments that are too large, or that the real one lacks, and can choose the wrong order."], "caution": "The crystal's structure or ground state is in some doubt; see the notes after the results.", "values": {"filled_shells": {"La 5d": {"electrons_per_atom": 2.6, "centre_eV": -2.48, "lower_mark_eV": -4.6, "upper_mark_eV": -0.6}, "La 4f": {"electrons_per_atom": 0.2, "centre_eV": -1.72, "lower_mark_eV": -3.5, "upper_mark_eV": -0.4}, "Co 3d": {"electrons_per_atom": 7.7, "centre_eV": -2.28, "lower_mark_eV": -3.8, "upper_mark_eV": -0.9}, "Ru 4d": {"electrons_per_atom": 7.4, "centre_eV": -2.3, "lower_mark_eV": -4.0, "upper_mark_eV": -1.0}}, "states_at_the_fermi_level_per_eV_per_atom": 0.74, "mean_states_per_eV_per_atom_in_ranges_from_the_fermi_level": {"−1.5 to 0 eV": 1.2, "−0.3 to 0 eV": 0.58, "0 to 0.3 eV": 0.78, "0 to 1.5 eV": 0.98}, "shares_at_the_fermi_level_percent": {"Co 3d": 48, "La 5d": 19, "Ru 4d": 14, "La 4f": 4, "the rest": 16}, "states_at_the_fermi_level_per_eV_per_atom_of_its_element": {"La 5d": 0.42, "La 4f": 0.089, "Co 3d": 0.7, "Ru 4d": 0.61}}, "structure": {"cell": {"a": 9.09, "b": 5.011, "c": 5.389, "beta": 120.39}, "sites": [["La", "2a", 0, 0, 0], ["La", "2a", 0.2459, 0, 0.7177], ["Co", "2a", 0.6167, 0, 0.8445], ["Co", "4b", 0.3728, 0.2513, 0.3566], ["Ru", "2a", 0.623, 0, 0.3516]], "relaxed_in": "r²SCAN", "starting_structure": "a guess, made by putting other elements into a known structure and scaling its cell"}, "ground_state": {"method": "r²SCAN", "program": "our DFT code", "energy_above_hull_meV_per_atom": 151, "magnetic_order": "antiferromagnetic"}, "notes_on_the_results": {"notes": ["Within 1.5 eV of the Fermi level the density of states, per eV and atom and averaged over about 0.1 eV, is highest (1.91) at −1.35 eV. Within 1.5 eV of the Fermi level it is lowest (0.40) at −0.30 eV.", "The remaining notes are on the crystal's structure and ground state.", "The crystal's relaxation began in space group R-3m with 6 atoms in the primitive cell, and didn't keep that symmetry.", "Against the structure on which the magnetic orders were first compared, the lowest one's relaxation strains the crystal by up to 7.9% and shifts atoms by up to 0.07 Å."]}, "run_times": {"this_property": ["Our DFT code, r²SCAN single point with density of states (12 atoms, 8×8×8 k-mesh, 15×15×15 k-mesh for the density of states, spin-polarised): 5.4 min on 16 vCPUs (AMD EPYC)."]}}